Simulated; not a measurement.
{"formula": "Y2NiIr3Ge4", "space_group": "P-4m2", "property": "electric field gradients and quadrupole couplings", "method": {"name": "r²SCAN", "program": "our DFT code", "known_error": "These runs use our DFT code's usual PAW data, as the ground state did."}, "notes": ["The gradients are for atoms at rest. Vzz is the tensor's principal value of largest size. A coupling is the size of eQVzz/h, for the isotope's tabulated quadrupole moment Q (Stone, IAEA, INDC(NDS)-0833, 2021). A site's number counts its element's sites in the structure's order.", "Spin–orbit coupling is left out, which can move the gradients at and beside Ir. In our tests it moved some heavy elements' by next to nothing, and Bi's in Bi₂Se₃ by over half.", "The gradients are those of the magnetic state, whose order, uneven filling of the orbitals or slight distortion can give a site a gradient or an asymmetry that the structure's symmetry forbids. Where it makes a site's atoms differ, the largest is given. An NQR line leaves out the hyperfine field of that order, which would split it.", "The remaining notes are on the crystal's structure and ground state.", "r²SCAN can give a metal moments that are too large, or that the real one lacks, and can choose the wrong order."], "caution": "Some of these results are doubtful; see the notes after them.", "values": {"sites": {"Y": {"Vzz_1e21_V_per_m2": 4.28, "asymmetry": 0.29}, "Ni": {"Vzz_1e21_V_per_m2": -2.76, "asymmetry": 0.0, "isotope": "61Ni", "quadrupole_coupling_size_MHz": 10.8, "highest_NQR_line_MHz": 5.41}, "Ir1": {"Vzz_1e21_V_per_m2": -3.36, "asymmetry": 0.0, "Vzz_axis": "along c", "isotope": "191Ir", "quadrupole_coupling_size_MHz": 66.3, "highest_NQR_line_MHz": 33.2}, "Ir2": {"Vzz_1e21_V_per_m2": 3.28, "asymmetry": 0.69, "Vzz_axis": "at right angles to c", "isotope": "191Ir", "quadrupole_coupling_size_MHz": 64.7, "highest_NQR_line_MHz": 34.8}, "Ge1": {"Vzz_1e21_V_per_m2": -4.64, "asymmetry": 0.0, "isotope": "73Ge", "quadrupole_coupling_size_MHz": 22.0, "highest_NQR_line_MHz": 3.67}, "Ge2": {"Vzz_1e21_V_per_m2": -4.51, "asymmetry": 0.0, "isotope": "73Ge", "quadrupole_coupling_size_MHz": 21.4, "highest_NQR_line_MHz": 3.57}, "Ge3": {"Vzz_1e21_V_per_m2": 5.34, "asymmetry": 0.61, "isotope": "73Ge", "quadrupole_coupling_size_MHz": 25.3, "highest_NQR_line_MHz": 4.09}}}, "structure": {"cell": {"a": 4.147, "c": 10.143}, "sites": [["Y", "2g", 0, 0.5, 0.2512], ["Ni", "1a", 0, 0, 0], ["Ir", "1b", 0.5, 0.5, 0], ["Ir", "2g", 0, 0.5, 0.6322], ["Ge", "1c", 0.5, 0.5, 0.5], ["Ge", "1d", 0, 0, 0.5], ["Ge", "2g", 0, 0.5, 0.8704]], "relaxed_in": "r²SCAN", "starting_structure": "a calculated one from the Alexandria database"}, "ground_state": {"method": "r²SCAN", "program": "our DFT code", "energy_above_hull_meV_per_atom": 61, "magnetic_order": "ferromagnetic", "kind_of_order_is_decided_in_this_method": false}, "notes_on_the_results": {"notes": ["At Ir2, a coarser mesh of k-points changes the gradient by 5%.", "By Löwdin's projections in our DFT code, Ir1's d orbitals hold 8.13 electrons, and dxy + dx²−y² − (dxz + dyz)/2 − dz² is −0.13, with z along the axis of Vzz; Ir2's d orbitals hold 8.15 electrons, and dxy + dx²−y² − (dxz + dyz)/2 − dz² is +0.01, with z along the axis of Vzz. These counts move charge from anions to cations, so they compare only between sites with like neighbours, and to about 0.03 electron. A positive imbalance makes Vzz more positive, but uneven p orbitals, which aren't counted, often outweigh it.", "The gradient at Ir1 and Ir2 is less sure than the known error says.", "The gradient at Ni is less sure than the known error says. In our repeats of gradients over 0.3 × 10²¹ V/m² that passed our other checks, our DFT code's and VASP's sizes differed by over a quarter at 17 of 48 sites of Ni, against 4% of the sites of most other elements.", "At Y, Ni, Ge1, Ge2 and Ge3, a coarser mesh of k-points may change the gradient by up to a quarter, or by 0.04 × 10²¹ V/m² where it is small.", "The remaining notes are on the crystal's structure and ground state.", "The magnetic order is undecided, since the lowest states are too close to rank with confidence."]}, "run_times": {"this_property": ["Our DFT code, r²SCAN single point with electric field gradients (10 atoms, 2,250 k-points, spin-polarised): 3.0 min on 16 vCPUs (Intel Xeon).", "Our DFT code, r²SCAN single point with electric field gradients on a coarser k-mesh as a check (10 atoms, 1,024 k-points, spin-polarised): 5.0 min on 4 vCPUs (Intel Xeon).", "Our DFT code, r²SCAN single point (10 atoms, 576 k-points, spin-polarised): 59 s on 16 vCPUs (AMD EPYC).", "Together these used 84 vCPU-minutes."]}}